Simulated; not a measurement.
{"formula": "Ti7Ga2", "space_group": "P-3m1", "property": "phonon-limited electrical resistivity", "method": {"name": "An attempt at harmonic phonons and their coupling to the electrons by linear response in r²SCAN, without spin–orbit coupling, and then at the Boltzmann equation, whose result our own script scales to the converged plasma energy", "program": "dft", "known_error": "In our tests it gave 0.35 to 1.6 times the measured resistivities of 37 compounds, and typically 0.85 times."}, "notes": ["Spin fluctuations are left out, and if they are strong here they would add to the resistivity."], "caution": "Some of these results are doubtful; see the notes after them.", "structure": {"cell": {"a": 4.51, "c": 8.432}, "sites": [["Ti", "1a", 0, 0, 0], ["Ti", "2c", 0, 0, 0.3336], ["Ti", "2d", "1/3", "2/3", 0.182], ["Ti", "2d", "1/3", "2/3", 0.5273], ["Ga", "2d", "1/3", "2/3", 0.8519]], "relaxed_in": "r²SCAN", "starting_structure": "a calculated one from the Alexandria database"}, "values": {"resistivity_300K_microohm_cm": null}, "ground_state": {"method": "r²SCAN", "program": "dft", "energy_above_hull_meV_per_atom": 46, "magnetic_order": "ferrimagnetic", "kind_of_order_is_decided_in_this_method": false}, "notes_on_the_results": {"notes": ["No value is given. The ground state has moments, which a run in PBEsol didn't keep, and this calculation is of the crystal without them.", "The run's numbers follow all the same. They may be far off.", "The DFT code relaxed the crystal again in r²SCAN, where its volume is 0.6% smaller. Linear response gave its harmonic phonons and their coupling to the electrons, on a mesh that stands for a supercell 11 Å wide. The electrons' smearing of 0.4 eV, with which the phonons were calculated, can hide a weak charge-density wave. For the sums over the Fermi surface, the phonons and their coupling were interpolated onto a much denser mesh.", "By the Boltzmann equation, phonons give a perfect crystal 210 μΩ cm at 300 K, as the inverse of its mean conductivity. It is 192 in the plane of a and b, and 260 along c.", "Carriers, in r²SCAN: a plasma energy of 2.26 eV, 1.08 states per eV per atom at the Fermi level, and a root mean square speed of 0.17 × 10⁶ m/s. The plasma energy is a root mean square over directions. It is 2.37 in the plane of a and b, and 2.04 along c.", "Scattering: λ = 0.96, and λ_tr = 0.96 with each collision counted by how much it turns the current. Half of λ_tr comes from phonons under 14.0 meV. The lifetime, by Drude's formula, is 4.55 fs.", "In μΩ cm, the resistivity is 1207 λ_tr over the square of the plasma energy in eV, times 0.96 for how fully 300 K excites the phonons, and times 0.96 for the rest: the current favours the states that scatter least, and the bands change within kT of the Fermi level. With only the temperature and the phonons' excitation changed, as in Ziman's formula, it rises by 0.359% per K at 300 K, and falls to 35.1 μΩ cm at 77 K, where that formula errs high. Half of the resistivity at 77 K comes from phonons under 12.4 meV.", "The mean free path, weighted by the current, is 1.00 nm. That is so short that a real crystal's resistivity would begin to saturate, below this value. A square wire 8 nm wide along a, the best of three directions at right angles, would have 210 μΩ cm, if its walls scatter every electron diffusely. Wires in other directions may differ: in our two tests on cubic metals, they gave up to 7% more in NiAl, and about twice as much in ReO₃.", "By Drude's formula, the resistivity is scaled from the plasma energy on the Fermi surface's mesh to the converged one. The mean free path isn't scaled, and its change with the mesh isn't given. With an eighth of the points on the mesh for the Fermi surface, the resistivity comes out within 1%, and the wire's differs by under 1%. The full mesh's density of states is within 3% of the converged one. The phonons' own mesh wasn't refined. The phonons were calculated directly at none of the wavevectors that would double the primitive cell, so an instability there could be missed.", "The remaining notes are on the crystal's structure and ground state.", "The magnetic order is undecided, since the lowest states are too close to rank with confidence. DFT often gives a metal weak moments that the real one lacks, so this one's may not be real."]}, "run_times": {"this_property": ["r²SCAN single point, 2 runs (9 atoms): 3 s (75 k-points) and 6 s (726 k-points) on 4 vCPUs (AMD EPYC).", "r²SCAN relaxation (9 atoms, 320 k-points, 5 steps): 10 s on 16 vCPUs (Intel Xeon).", "r²SCAN DFPT electron–phonon coupling with its ground state, Boltzmann resistivity and Eliashberg equations (9 atoms, 243 k-points, 9-point q-mesh, 4,608-point fine k- and q-mesh): 30 min on 60 vCPUs (Intel Xeon).", "Together these used 30 vCPU-hours."]}}